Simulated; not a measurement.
{"formula": "Cr2Rh3Zn", "space_group": "Pmmm", "property": "plasma frequency and Fermi velocity", "method": {"name": "r²SCAN", "program": "The DFT code and BoltzTraP2 26.3.1", "known_error": "In our tests on 28 metals, its plasma frequencies missed the measured ones by 13% in the median and were mostly too high, most of all in the magnets Fe and FeSn, at 1.7 and 2.6 times the measured."}, "notes": ["BoltzTraP2 interpolated the bands from 3904 irreducible k-points. The sums over the Fermi surface are at 300 K, without spin–orbit coupling. The plasma frequency is Drude's, unscreened. All electrons are taken to have one mean free path λ, which isn't calculated. Correlations that make electrons heavier are left out.", "These are the figures of the magnetic order that is given, and can change much with that order.", "The remaining notes are on the crystal's structure and ground state.", "r²SCAN puts the magnetic metals Cr, Fe and Co too low in energy beside many of their compounds, so one that has been made can seem unstable, most of all where that element is among its competing phases.", "r²SCAN can give a metal moments that are too large, or that the real one lacks, and can choose the wrong order.", "r²SCAN's large moments on Cr made several metals' volumes over 5% too large in our tests."], "values": {"plasma_frequency_eV": 3.59, "rms_fermi_velocity_1e5_m_per_s": 2.83, "resistivity_times_mean_free_path_1e-16_ohm_m2": 12.2, "lowest_plasma_frequency_eV": 2.65, "highest_plasma_frequency_eV": 4.03, "resistivity_times_mean_free_path_along_best_axis_1e-16_ohm_m2": 9.71, "resistivity_times_mean_free_path_along_worst_axis_1e-16_ohm_m2": 21.6}, "structure": {"cell": {"a": 2.786, "b": 3.487, "c": 8.348}, "sites": [["Cr", "2q", 0, 0, 0.1675], ["Rh", "1f", 0.5, 0.5, 0], ["Rh", "2t", 0.5, 0.5, 0.3317], ["Zn", "1c", 0, 0, 0.5]], "relaxed_in": "r²SCAN", "starting_structure": "a calculated one from the Alexandria database"}, "ground_state": {"method": "r²SCAN", "program": "dft", "energy_above_hull_meV_per_atom": 37, "magnetic_order": "antiferromagnetic"}, "notes_on_the_results": {"notes": ["The plasma frequency is 4.03 eV along a, 3.92 along b and 2.65 along c, with a root mean square of 3.59. On their own k-mesh, these sums have 0.83 states per eV and atom at the Fermi level.", "The resistivity times λ is 9.71 × 10⁻¹⁶ Ω m² along a, 10.3 along b and 21.6 along c, with a harmonic mean of 12.2.", "The remaining notes are on the crystal's structure and ground state.", "The crystal's relaxation began in space group P4/mmm with 6 atoms in the primitive cell, and didn't keep that symmetry."]}, "run_times": {"this_property": ["r²SCAN single point with band energies, 19 runs (12 atoms, 560 k-points, spin-polarised): from 25 s (bands at 90 k-points) to 99 s (bands at 320 k-points) on 16 vCPUs, summing to 13 min.", "BoltzTraP2, band interpolation and Boltzmann transport, 4 runs (12 atoms, 18 bands): from 5 s (90 irreducible k-points) to 17 s (1,458 irreducible k-points) on 4 vCPUs (AMD EPYC), summing to 33 s.", "BoltzTraP2, band interpolation and Boltzmann transport (12 atoms, 18 bands, 3,904 irreducible k-points): 49 s on 32 vCPUs (AMD EPYC).", "Together these used 4.0 vCPU-hours."]}}